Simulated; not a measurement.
{"formula": "Sc4Cu3In", "space_group": "R-3m", "property": "relaxed structure and formation energy", "method": {"name": "r²SCAN", "program": "dft", "known_error": "On alloys and other crystals with few anions or none in our tests, it missed measured formation enthalpies by 0.05 eV per atom and volumes by 1.5% on average. Its competing phases and elements may have used any of our builds. Put on one zero, their energies agreed within 0.13 meV per atom in nine of ten, but about one magnetic run in fifty ended in another state."}, "notes": ["A learned potential took the relaxation's first steps, and DFT finished it. No distortion of lower symmetry was looked for, except any that an order of spins or orbitals brings, so the crystal may be unstable against one.", "The hull is built from a list of measured and predicted phases of these elements, in the same method. Most of those were relaxed by a learned potential and then loosely by DFT, which in a few left the potential's cell as it was.", "In our tests the cohesive energies of 22 transition metals missed by 0.4 eV per atom on average, and a compound carries its elements' errors in proportion.", "The states at the Fermi level are averaged over about 0.1 eV.", "A label such as Sc1 counts that element's sites, in the structure's order.", "The formation energy is relative to hcp Sc (ferromagnetic in r²SCAN, unlike the real metal; the moments lower that metal by about 40 meV per Sc atom), fcc Cu and tetragonal In.", "Our list of phases has no other structure of this formula, so none was compared."], "values": {"formation_energy_eV_per_atom": -0.317, "energy_above_hull_meV_per_atom": 38, "cohesive_energy_eV_per_atom": 4.09, "band_gap_eV": 0.0, "states_at_fermi_level_per_eV_per_atom": 0.72, "unenhanced_sommerfeld_coefficient_mJ_per_K2_per_mol_of_atoms": 1.69, "density_g_per_cm3": 5.49, "volume_Å3_per_atom": 18.34, "magnetic_order": "none", "dimensions_of_bonding": 3, "is_polar": false, "nearest_neighbours_Å": {"Sc–Cu": 2.68, "Sc–In": 2.95}, "neighbours": {"Sc1": "5 Cu (1 at 2.68, 3 at 2.80 and 1 at 2.97 Å), 3 In at 2.95 Å and 6 Sc (3 at 3.30 and 3 at 3.55 Å)", "Sc2": "7 Cu (1 at 2.81, 3 at 2.83 and 3 at 2.97 Å), 1 In at 3.03 Å and 6 Sc (3 at 3.16 and 3 at 3.30 Å)", "Cu1": "8 Sc (2 at 2.68 and 6 at 2.83 Å) [cube]", "Cu2": "8 Sc (3 at 2.80, 1 at 2.81 and 4 at 2.97 Å) and 3 In at 3.27 Å", "In": "8 Sc (6 at 2.95 and 2 at 3.03 Å) and 6 Cu at 3.27 Å"}, "shortest_distances_of_other_pairs_Å": {"Cu–Cu": 3.38}, "lowest_mixture_of_other_formulas": [{"formula": "ScCu", "space_group": "Pm-3m", "share_of_atoms": 0.5, "formation_energy_eV_per_atom": -0.27, "structure_is_from": "the Materials Project"}, {"formula": "Sc2Cu2In", "space_group": "P4/mbm", "share_of_atoms": 0.312, "formation_energy_eV_per_atom": -0.419, "structure_is_from": "the Materials Project"}, {"formula": "Sc2In", "space_group": "P6_3/mmc", "share_of_atoms": 0.188, "formation_energy_eV_per_atom": -0.477, "structure_is_from": "the Materials Project"}], "energy_above_that_mixture_meV_per_atom": 38}, "structure": {"cell": {"a": 4.703, "c": 22.98}, "sites": [["Sc", "6c", 0, 0, 0.1168], ["Sc", "6c", 0, 0, 0.3684], ["Cu", "3a", 0, 0, 0], ["Cu", "6c", 0, 0, 0.2459], ["In", "3b", 0, 0, 0.5]], "relaxed_in": "r²SCAN", "before_relaxation": {"source": "a calculated one from the Alexandria database", "space_group": "R-3m", "cell": {"a": 4.73, "c": 23.176}, "sites": [["Sc", "6c", 0, 0, 0.1171], ["Sc", "6c", 0, 0, 0.3686], ["Cu", "3a", 0, 0, 0], ["Cu", "6c", 0, 0, 0.2458], ["In", "3b", 0, 0, 0.5]]}}, "notes_on_the_results": {"notes": ["No lower state came from starting with parallel or opposed spins."]}, "run_times": {"relaxation_and_ground_state": ["The learned potential PET-MAD, first guess at the structure, which DFT may not use (8 atoms): 16 s on 4 vCPUs (AMD EPYC).", "r²SCAN single point, 11 runs: from 14 s (8 atoms, 256 k-points, light settings) to 77 s (16 atoms, 128 k-points, spin-polarised, light settings) on 4 vCPUs (Intel Xeon), summing to 5.0 min.", "r²SCAN relaxation (8 atoms, 256 k-points, 5 steps): 20 s on 4 vCPUs (Intel Xeon).", "r²SCAN single point with band energies (8 atoms, 338 k-points, bands at 154 k-points): 10 s on 16 vCPUs (Intel Xeon).", "Together these used 25 vCPU-minutes."]}}